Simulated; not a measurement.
{"formula": "CuGeAsS", "space_group": "R3m", "property": "relaxed structure and formation energy", "method": {"name": "r²SCAN", "program": "dft", "known_error": "On compounds other than oxides and halides in our tests, it missed measured formation enthalpies by 0.06 eV per atom and volumes by 1.6% on average. Its competing phases and elements may have used any of our builds. Put on one zero, their energies agreed within 0.13 meV per atom in nine of ten, but about one magnetic run in fifty ended in another state."}, "notes": ["A learned potential took the relaxation's first steps, and DFT finished it. No distortion of lower symmetry was looked for, except any that an order of spins or orbitals brings, so the crystal may be unstable against one.", "The hull is built from a list of measured and predicted phases of these elements, in the same method. Most of those were relaxed by a learned potential and then loosely by DFT, which in a few left the potential's cell as it was.", "In our tests the cohesive energies of 22 transition metals missed by 0.4 eV per atom on average, and a compound carries its elements' errors in proportion.", "Our list of phases has no other structure of this formula, so none was compared.", "r²SCAN puts Cu's and Ag's filled d levels too high, so such a compound's gap is typically 0.6 to 1.1 eV too narrow, and can close."], "caution": "Some of these results are doubtful; see the notes after them.", "structure": {"cell": {"a": 3.843, "c": 18.811}, "sites": [["Cu", "3a", 0, 0, 0], ["Ge", "3a", 0, 0, 0.4823], ["As", "3a", 0, 0, 0.8728], ["S", "3a", 0, 0, 0.3642]], "relaxed_in": "r²SCAN", "before_relaxation": {"source": "a calculated one from the Alexandria database", "space_group": "R3m", "cell": {"a": 3.89, "c": 18.99}, "sites": [["Cu", "3a", 0, 0, 0], ["Ge", "3a", 0, 0, 0.4807], ["As", "3a", 0, 0, 0.8717], ["S", "3a", 0, 0, 0.3618]]}}, "values": {"formation_energy_eV_per_atom": -0.264, "energy_above_hull_meV_per_atom": 0, "cohesive_energy_eV_per_atom": 3.66, "band_gap_eV": 0.0, "states_at_fermi_level_per_eV_per_atom": 0.03, "unenhanced_sommerfeld_coefficient_mJ_per_K2_per_mol_of_atoms": 0.08, "density_g_per_cm3": 5.04, "volume_Å3_per_atom": 20.05, "magnetic_order": "none", "dimensions_of_bonding": 3, "is_polar": true, "nearest_neighbours_Å": {"Ge–S": 2.22, "Cu–S": 2.29, "Cu–As": 2.39}, "neighbours": {"Cu": "3 S at 2.29 Å and 1 As at 2.39 Å [CuS₃As tetrahedron, angles 105 to 114°]", "Ge": "1 S at 2.22 Å and 3 As at 2.47 Å [GeSAs₃ tetrahedron, angles 102 to 116°]", "As": "1 Cu at 2.39 Å and 3 Ge at 2.47 Å", "S": "1 Ge at 2.22 Å and 3 Cu at 2.29 Å"}, "shortest_distances_of_other_pairs_Å": {"Cu–Ge": 3.57, "Cu–Cu": 3.84, "Ge–Ge": 3.84}, "lowest_mixture_of_other_formulas": [{"formula": "Cu3GeS4", "space_group": "I-42m", "share_of_atoms": 0.5, "formation_energy_eV_per_atom": -0.429, "structure_is_from": "Alexandria"}, {"formula": "CuGe2As3", "space_group": "Cc", "share_of_atoms": 0.375, "formation_energy_eV_per_atom": -0.064, "structure_is_from": "Alexandria"}, {"formula": "GeAs", "space_group": "C2/m", "share_of_atoms": 0.125, "formation_energy_eV_per_atom": -0.061, "structure_is_from": "the Materials Project"}], "energy_above_that_mixture_meV_per_atom": -18}, "notes_on_the_results": {"notes": ["The states at the Fermi level are averaged over about 0.1 eV. Its bands overlap so little that this average may be what gives it most of them, so they and the Sommerfeld coefficient are only rough.", "Through its 1 As and 3 S, Cu shares corners with 6 Cu (Cu–S–Cu 114°) and 6 Ge. Through its 3 As and 1 S, Ge shares corners with 6 Cu and 6 Ge (Ge–As–Ge 102°).", "The formation energy is relative to fcc Cu, diamond Ge, black As (not its usual form) and orthorhombic S₈.", "The relaxed crystal is itself among the listed phases, one from Alexandria.", "No moments survive from a start with parallel spins.", "It has no gap, as the valence and conduction bands overlap, by at least 0.03 eV."]}, "run_times": {"relaxation_and_ground_state": ["The learned potential PET-MAD, first guess at the structure, which DFT may not use (4 atoms): 12 s on 4 vCPUs (AMD EPYC).", "r²SCAN single point, 3 runs (4 atoms): from 5 s (108 k-points, spin-polarised) to 7 s (500 k-points, spin-polarised, light settings) on 4 vCPUs (AMD EPYC), summing to 17 s.", "r²SCAN relaxation (4 atoms, 500 k-points, 6 steps): 9 s on 4 vCPUs (AMD EPYC).", "r²SCAN relaxation (4 atoms, 2,916 k-points, 5 steps): 19 s on 16 vCPUs (AMD EPYC).", "r²SCAN single point with band energies, 2 runs (4 atoms, 500 k-points): 5 s (bands at 9 k-points) and 10 s (bands at 300 k-points) on 4 vCPUs (AMD EPYC).", "r²SCAN single point with band energies (4 atoms, 500 k-points, bands at 968 k-points): 14 s on 16 vCPUs (AMD EPYC).", "Together these used 12 vCPU-minutes."]}}